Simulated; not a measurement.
{"formula": "Mn5GeSi2", "space_group": "Amm2", "property": "plasma frequency and Fermi velocity", "method": {"name": "r²SCAN", "program": "The DFT code and BoltzTraP2 26.3.1", "known_error": "In our tests on 28 metals, its plasma frequencies missed the measured ones by 13% in the median and were mostly too high, most of all in the magnets Fe and FeSn, at 1.7 and 2.6 times the measured."}, "notes": ["BoltzTraP2 interpolated the bands from 439 irreducible k-points. The sums over the Fermi surface are at 300 K, without spin–orbit coupling. The plasma frequency is Drude's, unscreened. All electrons are taken to have one mean free path λ, which isn't calculated. Correlations that make electrons heavier are left out.", "These are the figures of the magnetic order that is given, and can change much with that order.", "The remaining notes are on the crystal's structure and ground state.", "r²SCAN can give a metal moments that are too large, or that the real one lacks, and can choose the wrong order.", "r²SCAN's large moments on Mn made several metals' volumes over 5% too large in our tests."], "structure": {"cell": {"a": 4.881, "b": 12.17, "c": 7.033}, "sites": [["Mn", "2a", 0, 0, 0.0072], ["Mn", "2b", 0.5, 0, 0.5], ["Mn", "4d", 0, 0.1183, 0.3792], ["Mn", "4e", 0.5, 0.1208, 0.1332], ["Mn", "8f", 0.253, 0.1649, 0.7528], ["Ge", "4d", 0, 0.1992, 0.0558], ["Si", "2a", 0, 0, 0.6557], ["Si", "2b", 0.5, 0, 0.8557], ["Si", "4e", 0.5, 0.1988, 0.4518]], "relaxed_in": "r²SCAN", "starting_structure": "a calculated one from the Materials Project"}, "values": {"plasma_frequency_eV": 3.08, "rms_fermi_velocity_1e5_m_per_s": 3.85, "resistivity_times_mean_free_path_1e-16_ohm_m2": 22.6, "lowest_plasma_frequency_eV": 2.74, "highest_plasma_frequency_eV": 3.65, "resistivity_times_mean_free_path_along_best_axis_1e-16_ohm_m2": 15.9, "resistivity_times_mean_free_path_along_worst_axis_1e-16_ohm_m2": 29.3, "spin_polarisation_of_current_percent": 67}, "ground_state": {"method": "r²SCAN", "program": "dft", "energy_above_hull_meV_per_atom": 9, "magnetic_order": "ferromagnetic"}, "notes_on_the_results": {"notes": ["The plasma frequency is 3.65 eV along a, 2.75 along b and 2.74 along c, with a root mean square of 3.08.", "The resistivity times λ is 15.9 × 10⁻¹⁶ Ω m² along a, 27.9 along b and 29.3 along c, with a harmonic mean of 22.6.", "The mean plasma frequency is 2.81 eV for the majority spin and 1.25 eV for the minority spin, which add in squares. In these sums the two spins have 0.15 and 0.17 states per eV and atom, with root-mean-square velocities of 5.12 and 2.15 × 10⁵ m/s. With one relaxation time, the current's spin polarisation is 67%, in favour of the majority spin."]}, "run_times": {"this_property": ["r²SCAN single point with band energies, 6 runs (16 atoms, 420 k-points, spin-polarised): from 49 s (bands at 72 k-points) to 1.9 min (bands at 320 k-points) on 16 vCPUs (AMD EPYC), summing to 8.3 min.", "BoltzTraP2, band interpolation and Boltzmann transport, 3 runs (16 atoms): from 6 s (15 bands, 72 irreducible k-points) to 9 s (15 bands, 439 irreducible k-points) on 4 vCPUs (AMD EPYC), summing to 22 s.", "Together these used 2.2 vCPU-hours."]}}